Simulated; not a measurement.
{"formula": "K6PuO6", "space_group": "R-3", "property": "magnetic ground state among collinear orders", "method": {"name": "r²SCAN", "program": "dft", "known_error": "On compounds of Ce, Yb and the actinides in our tests, it told rightly whether a magnet has a net moment or is an antiferromagnet in 29 of 41, and gave moments to 30 of 43 that have no magnetic order."}, "notes": ["The moments are spins alone, and a site's is that within a sphere whose radius is about 0.4 of its atom's shortest bond.", "The values with spin–orbit coupling rest on a further run, with no atom moved and the spins started along c. All the others leave it out. A small change in an actinide's spin doesn't show that the coupling matters little.", "A partly filled 5f shell has several states in r²SCAN, and a calculation can end in one that is up to 0.1 eV per atom above the lowest, with another gap and another ranking of the magnetic orders.", "The moments on plutonium are the spins alone, without the orbital moment, which opposes the spin and is usually as large or larger. The real moments on plutonium, and their order, may be quite different, or they may vanish.", "r²SCAN puts the filled 5f levels of plutonium too high and the empty ones too low, so the real gap may be much wider than r²SCAN's, as it was by 1.5 to 2 eV in our tests of three dioxides."], "caution": "Some of these results are doubtful; see the notes after them.", "structure": {"cell": {"a": 10.155, "c": 8.17}, "sites": [["K", "18f", 0.0478, 0.2602, 0.6627], ["Pu", "3a", 0, 0, 0], ["O", "18f", 0.0366, 0.1835, 0.1499]], "relaxed_in": "r²SCAN", "starting_structure": "a guess, made by putting other elements into another crystal's structure, and relaxing or resizing it with learned potentials"}, "values": {"magnetic_order": "ferromagnetic", "kind_of_order_is_decided_in_this_method": false, "net_moment_μB_per_formula_unit": 2.0, "magnetisation_T": 0.096, "site_moments_μB": {"Pu": 2.13, "O": -0.08}, "with_spin_orbit": {"sizes_of_spin_moments_μB": {"Pu": 0.0}, "net_spin_moment_μB_per_formula_unit": 0.0}, "without_it_on_the_same_k_points": {"sizes_of_spin_moments_μB": {"Pu": 2.13}, "net_spin_moment_μB_per_formula_unit": 2.0}, "list_of_orders": [{"order": "parallel spins", "energy_meV_per_magnetic_atom": 0}, {"order": "spins opposed in 1/3 of the Pu–Pu pairs at 6.46 Å", "energy_meV_per_magnetic_atom": 0.1}, {"order": "spins opposed in 2/3 of the Pu–Pu pairs at 6.46 Å", "energy_meV_per_magnetic_atom": 0.2}, {"order": "spins opposed in all of the Pu–Pu pairs at 6.46 Å", "energy_meV_per_magnetic_atom": 0.4}]}, "ground_state": {"method": "r²SCAN", "program": "dft", "energy_above_hull_meV_per_atom": 0}, "notes_on_the_results": {"notes": ["By their coarse meshes of k-points, the list's energies can be several meV off.", "The lowest orders that were compared lie within 1 meV per magnetic atom of each other, so in this method the crystal would order only below about 10 K, if at all, unless other pairs of spins couple more strongly.", "The magnetic order is undecided, since the lowest states are too close to rank with confidence. One of them has opposed spins and no net moment, and the values are for another.", "This is the lowest state found from eight collinear starts. The list's distances and energies, per Pu, are from rougher runs with fewer k-points, on the structure relaxed from parallel spins. With the full k-points, and relaxed only where that promised a gain, the best other state lies 0.1 meV per Pu higher. In the rougher runs, an opposed order at +0.4 meV per Pu has a gap in r²SCAN that is 0.06 eV wider than parallel spins'. The list leaves out the state without moments, which lies at +426.", "In a run with spin–orbit coupling, the spin density nearly cancels within each atom and over the cell, but it doesn't vanish. The magnetic orders were compared without the coupling, which can change which is lowest.", "A run with spin–orbit coupling can settle in several states, so it was started both afresh and from the saved density of a run without the coupling. A further start, from very small moments on Pu, ended 65 meV per Pu atom below the lower of those, which had a gap of 0.66 eV. So that further start gives the values with the coupling. In the state that is given, Pu's spin density nearly cancels within the atom, so its moment may exist only without the coupling. These starts can't rule out a still lower state. Each run that read the density was on the DFT code, and its time includes a repeat of the run that saved it."]}}